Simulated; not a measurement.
{"formula": "Ba4AuZn", "space_group": "P4/mmm", "property": "optical response and colour of a metal", "method": {"name": "r²SCAN+rVV10", "program": "dft", "known_error": "In our tests on 21 metals, its reflectance near 633 nm missed the measured one by 4 percentage points in the median, but by 19 to 28 in copper, TiN and AuAl₂, and in an earlier test by 38 in VN."}, "notes": ["The spectrum is that of independent particles, without local fields or spin–orbit coupling. The free electrons' damping isn't calculated, but taken as 0.1 eV. The transitions between bands are smeared by 0.1 eV, and their lifetimes, which would smooth peaks and dips, are left out.", "A reflectance is a flat surface's at normal incidence, and the colour is that of its mirror reflection in daylight. They and ε are means over polarisations. The film is free-standing and has that mean ε, and the sunlight is AM1.5G. The sphere is far smaller than the wavelength, and a value for a range is a mean over photon energy.", "These are the figures of the magnetic order that is given, and can change much with that order. The plasma energy and colour can be far off if the moments are false. Local fields would change ε most for light polarised perpendicular to its layers.", "The lowest plasmon is taken as the first energy at which ε₁ rises through zero with an ε₂ under 2, or under 5 if that zero is sharp. The strongest peak of energy loss can lie far higher."], "caution": "The crystal's structure or ground state is in some doubt; see the notes after the results.", "structure": {"cell": {"a": 4.056, "c": 15.2}, "sites": [["Ba", "2g", 0, 0, 0.3735], ["Ba", "2h", 0.5, 0.5, 0.1223], ["Au", "1a", 0, 0, 0], ["Zn", "1d", 0.5, 0.5, 0.5]], "relaxed_in": "r²SCAN+rVV10", "starting_structure": "a calculated one from the Alexandria database"}, "values": {"unscreened_plasma_energy_of_free_electrons_eV": 2.89, "least_unscreened_plasma_energy_over_polarisations_eV": 1.97, "polarisation_of_plasmon_and_onset": "across c", "lowest_plasmon_eV": 7.98, "interband_onset_eV": null, "reflectance_percent": {"450 nm": 43, "550 nm": 51, "633 nm": 55, "650 nm": 56}, "permittivity_at_633_nm": {"ε1": -5.0, "ε2": 8.7}, "interband_ε2": {"0.5 eV": 29, "0.75 eV": 28, "1 eV": 27, "1.25 eV": 22, "1.5 eV": 16, "2 eV": 8.3, "3 eV": 4.8, "5 eV": 3.3}, "plasmonic_quality_−ε1/ε2_at_633_nm": 0.57, "colour_CIELAB": {"L*": 76, "a*": 0, "b*": 8, "C*": 8}, "sunlight_absorbed_by_an_opaque_piece_percent": 45, "daylight_through_a_10_nm_film_percent": 47, "width_of_hyperbolic_range_eV": 0.0, "absorption_of_a_small_sphere_in_water_um2_per_um3": {"400 to 700 nm": 39, "700 to 1350 nm": 7.7}, "mean_interband_ε2_from_800_to_2500_nm": 24}, "ground_state": {"method": "r²SCAN+rVV10", "program": "dft", "energy_above_hull_meV_per_atom": 2, "magnetic_order": "ferromagnetic", "kind_of_order_is_decided_in_this_method": false}, "notes_on_the_results": {"notes": ["The free electrons' plasma energy is 2.89 eV (3.3 across c and 2.0 along c). The plasmon is given for light polarised across c, where the crystal conducts best. With the transitions between bands, the lowest plasmon lies at 7.98 eV, where that polarisation's ε₁ rises through zero and ε₂, with the free electrons' part, is 0.77. By axis, the lowest plasmons are: 7.98 eV across c and 3.44 eV (a zero at 0.62 eV is too damped) along c.", "Up to 8 eV, the mean ε₂ of the transitions between bands has a local peak of 4.9 at 4.4 eV. For light polarised across c, the ε₂ of the transitions between bands is already over 1 at 0.3 eV, the lowest energy that is looked at, so no onset is given. A clear window, in which it stays under 1 just above the plasmon, is looked for only where the plasmon lies under 5 eV.", "At 633 nm, depending on the polarisation, it reflects 57% across c and 52% along c, a contrast of 4 points by the unrounded values.", "Between 0.5 and 5 eV, a small sphere of it in water absorbs with its most prominent peak at 3.30 eV, where its cross-section for each volume is 63 μm² per μm³ and ε is −1.2 + 3.1i for the polarisation that absorbs most. By 5 eV that cross-section has risen further, to 92. The sphere's plasmon needs ε₁ near −3.5 and a small ε₂.", "From 3.44 eV to 4.50 eV, ε₁ is negative for one polarisation and positive for another, and that is the widest of several such stretches. But to count as hyperbolic it has to be larger in size than ε₂ in both, and no such range is 0.05 eV wide. Within that stretch it comes nearest at 3.49 eV, where ε is −0.70 + 4.1i across c and 0.45 + 2.6i along c.", "The remaining notes are on the crystal's structure and ground state.", "The magnetic order is undecided, since no order with opposed spins was tried. DFT often gives a metal weak moments that the real one lacks, so this one's may not be real."]}, "run_times": {"this_property": ["r²SCAN+rVV10 single point with independent-particle optics (6 atoms, 392 k-points, 124 bands, k·p interpolation between the k-points, spin-polarised): 56 s on 16 vCPUs (AMD EPYC)."]}}